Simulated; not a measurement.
{"formula": "LaZn3As3", "space_group": "Pnma", "property": "effective masses", "method": {"name": "r²SCAN without spin–orbit coupling or phonons, as the bare bands' conductivity masses, averaged over each edge's carriers at 300 K", "program": "The DFT code and BoltzTraP2 26.3.1", "known_error": "In our tests against HSE06 with spin–orbit coupling, r²SCAN's mean masses were 8% off for the electrons of 12 semiconductors and 13% off for the holes of nine, which were mostly too light."}, "notes": ["A carrier's mass is the harmonic mean over directions.", "The distance to the next band is the least at one k-point, among the states within 0.1 eV of the edge.", "Coordinates of k are in the reciprocal axes of the conventional cell."], "caution": "The crystal's structure or ground state is in some doubt; see the notes after the results.", "values": {"electron_mass_mₑ": 0.34, "electron_masses_by_direction_mₑ": {"along c": 0.27, "along b": 0.29, "along a": 0.58}, "electron_density_of_states_mass_mₑ": 0.55, "effective_density_of_conduction_states_at_300_K_per_cm3": 1e+19, "conduction_bottom_at": "near k = (0.44, 0, 0)", "distance_to_the_next_conduction_band_eV": 0.0, "hole_mass_mₑ": 0.57, "hole_masses_by_direction_mₑ": {"along c": 0.36, "along b": 0.68, "along a": 0.99}, "hole_density_of_states_mass_mₑ": 0.69, "effective_density_of_valence_states_at_300_K_per_cm3": 1.4e+19, "valence_top_at": "Γ", "distance_to_the_next_valence_band_eV": 0.01}, "structure": {"cell": {"a": 12.613, "b": 4.1, "c": 11.563}, "sites": [["La", "4c", 0.1622, 0.25, 0.0602], ["Zn", "4c", 0.0511, 0.25, 0.7655], ["Zn", "4c", 0.2211, 0.25, 0.3485], ["Zn", "4c", 0.4339, 0.25, 0.9643], ["As", "4c", 0.138, 0.25, 0.5664], ["As", "4c", 0.3543, 0.25, 0.7634], ["As", "4c", 0.4139, 0.25, 0.382]], "relaxed_in": "r²SCAN", "starting_structure": "a measured one from the Crystallography Open Database"}, "ground_state": {"method": "r²SCAN", "program": "dft", "energy_above_hull_meV_per_atom": 0, "magnetic_order": "none"}, "notes_on_the_results": {"notes": ["The remaining notes are on the crystal's structure and ground state.", "In r²SCAN, a gap as narrow as this crystal's is often half the real one, or less."]}, "run_times": {"this_property": ["r²SCAN single point with band energies, 6 runs (28 atoms, 40 k-points): from 25 s (bands at 24 k-points) to 97 s (bands at 320 k-points) on 16 vCPUs (AMD EPYC), summing to 6.7 min.", "r²SCAN single point with band energies (28 atoms, 40 k-points, bands at 1 k-point): 26 s on 4 vCPUs (AMD EPYC).", "BoltzTraP2, band interpolation and Boltzmann transport (28 atoms, 6 bands, 524 irreducible k-points): 8 s on 4 vCPUs (Intel Xeon).", "Together these used 1.8 vCPU-hours."]}}